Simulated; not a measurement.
{"formula": "OsSi", "space_group": "P2_13", "property": "the band gap in LAK, TASK, mTASK or HLE17, semilocal stand-ins for a hybrid", "method": {"name": "a meta-GGA made for gaps, starting from the crystal as relaxed in r²SCAN", "program": "VASP 6.6.1", "settings": {"functional": "HLE17"}, "run_in": "HLE17", "in_general": "Each meta-GGA is self-consistent on the ground state's structure and magnetic order, without spin–orbit coupling. In our tests against measured gaps, mean errors for s–p semiconductors and wide-gap insulators were: TASK +0.1 and −0.5 eV, mTASK +0.4 and +0.5, LAK −0.2 and −2.4, HLE17 −0.3 and −1.7, and r²SCAN −0.6 and −2.5. All were low for oxides with empty d shells, and TASK averaged −0.7 in oxides and fluorides. VASP gives the levels, and our own scripts find the band edges. Any check in GPAW calls Libxc through a wrapper of our own for LAK and HLE17, and makes some of its PAW files afresh.", "caveats": ["HLE17's authors scaled its exchange and correlation empirically, partly to match semiconductors' measured band gaps, and this crystal may have been among those used."]}, "values": {"band_gap_in_HLE17_in_eV": 0.41, "excess_of_the_least_direct_gap_over_the_band_gap_in_HLE17_in_eV": 0.08}, "structure": {"cell": {"a": 4.758}, "sites": [["Os", "4a", 0.1264, 0.1264, 0.1264], ["Si", "4a", 0.4145, 0.4145, 0.4145]], "relaxed_in": "r²SCAN", "starting_structure": "a measured one from the Crystallography Open Database"}, "notes_on_the_results": {"notes": ["Band gap in HLE17, by VASP, on the structure that r²SCAN gave: 0.41 eV, indirect, from a point near k = (0.27, 0, 0) to a point near k = (0.38, 0.13, 0). At their nearest, the two edges' k-points lie 0.21 Å⁻¹ apart. The least direct gap is 0.49 eV, at a point near k = (0.32, 0, 0.01). Here k is in the reciprocal axes of the conventional cell.", "Band gap in r²SCAN itself, by our DFT code in the ground state: 0.61 eV, indirect, from a point near k = (0.29, 0, 0) to a point near k = (0.4, 0.04, 0)."]}, "run_times": {"this_calculation": ["VASP, HLE17 ground state and band-edge search (8 atoms, 250 k-points): 2.1 min on 16 vCPUs (Intel Xeon)."]}}